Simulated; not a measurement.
{"formula": "RbBO2", "space_group": "R-3c", "property": "relaxed structure and ground state", "method": {"name": "revPBE", "program": "dft", "in_general": "The crystal is relaxed with density functional theory in a plane-wave PAW code, using revPBE, a GGA functional, with spin. DFT starts from a learned potential's guess (PET-MAD or PET-OMat) where that lies near the starting structure, and from the starting structure too where the guess goes far. A few collinear magnetic orders are tried wherever a moment survives, and the relaxation keeps the starting symmetry unless such an order lowers it. All this is at 0 K, for perfectly ordered crystals, without zero-point energy, spin–orbit coupling, a Hubbard U or long-range dispersion forces."}, "structure": {"cell": {"a": 13.484, "c": 8.407}, "sites": [["Rb", "18e", 0.4424, 0, 0.25], ["B", "18e", 0.1084, 0, 0.25], ["O", "18e", 0.207, 0, 0.25], ["O", "18e", 0.8961, 0, 0.25]], "relaxed_in": "revPBE", "starting_structure": "a measured one from the Crystallography Open Database", "before_relaxation": {"space_group": "R-3c", "cell": {"a": 13.157, "c": 7.743}, "sites": [["Rb", "18e", 0.4382, 0, 0.25], ["B", "18e", 0.1092, 0, 0.25], ["O", "18e", 0.2091, 0, 0.25], ["O", "18e", 0.8954, 0, 0.25]]}}, "values": {"volume_Å3_per_atom": 18.39, "density_g_per_cm3": 2.9, "formation_energy_eV_per_atom": -2.166, "band_gap_eV": 3.92, "least_direct_gap_eV": 3.92, "magnetic_order": "none"}, "measured": ["Measured at an unlisted temperature: a = 13.157 Å and c = 7.743 Å (Schmid and Schnick, Acta Crystallographica C, 2004; COD 2014187). The relaxed volume is 14.0% larger. In the measured cell, the relaxed fractional coordinates put every atom within 0.06 Å of its measured place. One Rb atom's 2 nearest Rb in the measured crystal lie at a mean of 3.52 Å, and in the relaxed one the same atoms lie at a mean of 3.79 Å. Either the calculation or the measurement may be at fault, since published coordinates are often much less sure than the cell."], "notes_on_the_results": {"notes": ["Relaxed RbBO₂: space group R-3c, 24 atoms in the primitive cell, 18.39 Å³ per atom, 2.90 g/cm³", "Neighbours: Rb has 7 O at 2.98 to 3.23 Å. B has 3 O (1 at 1.33 and 2 at 1.43 Å). O1 has 1 B at 1.33 Å and 5 Rb (2 at 2.98, 1 at 3.17 and 2 at 3.23 Å). O2 has 2 B at 1.43 Å (124° apart) and 2 Rb at 3.02 Å. The shortest Rb–B distance is 3.34 Å and Rb–Rb 3.79 Å.", "Formation energy: −2.166 eV per atom, from bcc Rb (space group Im-3m), α-rhombohedral B (space group R-3m) and O₂ molecules.", "Magnetism: no moments survive from a start with parallel spins.", "Band gap (revPBE): 3.92 eV, direct, at Γ."]}, "run_times": {"this_calculation": ["The learned potential PET-MAD, first guess at the structure, which DFT may not use (24 atoms): 9 s on 4 vCPUs (AMD EPYC).", "revPBE single point, 2 runs (24 atoms): 8 s (3×3×3 k-mesh, spin-polarised) and 10 s (5×5×5 k-mesh) on 4 vCPUs (AMD EPYC).", "revPBE relaxation, 2 runs (24 atoms, 3×3×3 k-mesh): 7 s (2 steps) and 9 s (8 steps) on 4 vCPUs (AMD EPYC).", "revPBE single point with band energies (24 atoms, 3×3×3 k-mesh, bands at 37 k-points): 8 s on 16 vCPUs (AMD EPYC).", "revPBE single point with band energies (24 atoms, 3×3×3 k-mesh, bands at 3 k-points): 5 s on 4 vCPUs (AMD EPYC).", "Together these used 5.3 vCPU-minutes."]}}